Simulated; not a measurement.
{"formula": "Fe3Co2Ir4", "space_group": "C2/m", "property": "electric field gradients and quadrupole couplings", "method": {"name": "r²SCAN", "program": "dft", "known_error": "These runs use the DFT code's usual PAW data, as the ground state did."}, "notes": ["The gradients are for atoms at rest. Vzz is the tensor's principal value of largest size. A coupling is the size of eQVzz/h, for the isotope's tabulated quadrupole moment Q (Stone, IAEA, INDC(NDS)-0833, 2021). A site's number counts its element's sites in the structure's order.", "Spin–orbit coupling is left out, which can move the gradients at and beside Ir. In our tests it moved some heavy elements' by next to nothing, and Bi's in Bi₂Se₃ by over half.", "The gradients are those of the magnetic state, whose order, uneven filling of the orbitals or slight distortion can give a site a gradient or an asymmetry that the structure's symmetry forbids. Where it makes a site's atoms differ, the largest is given. An NQR line leaves out the hyperfine field of that order, which would split it.", "The remaining notes are on the crystal's structure and ground state.", "r²SCAN puts the magnetic metals Cr, Fe and Co too low in energy beside many of their compounds, so one that has been made can seem unstable, most of all where that element is among its competing phases.", "r²SCAN can give a metal moments that are too large, or that the real one lacks, and can choose the wrong order."], "caution": "Some of these results are doubtful; see the notes after them.", "values": {"sites": {"Fe1": {"Vzz_1e21_V_per_m2": -1.44, "asymmetry": 0.14}, "Fe2": {"Vzz_1e21_V_per_m2": -0.9, "asymmetry": 0.4}, "Co": {"Vzz_1e21_V_per_m2": -3.39, "asymmetry": 0.37, "isotope": "59Co", "quadrupole_coupling_size_MHz": 34.4, "highest_NQR_line_MHz": 7.28}, "Ir1": {"Vzz_1e21_V_per_m2": -3.64, "asymmetry": 0.67, "Vzz_axis": "at 59° to its shortest bond (to Fe)", "isotope": "191Ir", "quadrupole_coupling_size_MHz": 71.7, "highest_NQR_line_MHz": 38.5}, "Ir2": {"Vzz_1e21_V_per_m2": 11.9, "asymmetry": 0.49, "Vzz_axis": "at 41° to its shortest bond (to Fe)", "isotope": "191Ir", "quadrupole_coupling_size_MHz": 235, "highest_NQR_line_MHz": 122}}}, "structure": {"cell": {"a": 8.177, "b": 3.734, "c": 7.949, "beta": 106.74}, "sites": [["Fe", "2a", 0, 0, 0], ["Fe", "4i", 0.3326, 0, 0.4305], ["Co", "4i", 0.329, 0, 0.7737], ["Ir", "4i", 0.0109, 0, 0.339], ["Ir", "4i", 0.3356, 0, 0.1109]], "relaxed_in": "r²SCAN", "starting_structure": "a calculated one from the Alexandria database"}, "ground_state": {"method": "r²SCAN", "program": "dft", "energy_above_hull_meV_per_atom": 104, "magnetic_order": "antiferromagnetic"}, "notes_on_the_results": {"notes": ["By Löwdin's projections in the DFT code, Ir1's d orbitals hold 8.08 electrons, and dxy + dx²−y² − (dxz + dyz)/2 − dz² is +0.02, with z along the axis of Vzz; Ir2's d orbitals hold 8.05 electrons, and dxy + dx²−y² − (dxz + dyz)/2 − dz² is −0.07, with z along the axis of Vzz. These counts move charge from anions to cations, so they compare only between sites with like neighbours, and to about 0.03 electron. A positive imbalance makes Vzz more positive, but uneven p orbitals, which aren't counted, often outweigh it.", "The gradient at Ir1 and Ir2 is less sure than the known error says.", "At Fe1, Fe2 and Co, a coarser mesh of k-points may change the gradient by up to a quarter, or by 0.04 × 10²¹ V/m² where it is small."]}, "run_times": {"this_property": ["r²SCAN single point with electric field gradients (18 atoms, 864 k-points, spin-polarised): 4.7 min on 16 vCPUs (Intel Xeon).", "r²SCAN single point with electric field gradients on a coarser k-mesh as a check (18 atoms, 384 k-points, spin-polarised): 87 s on 16 vCPUs (Intel Xeon).", "r²SCAN single point (18 atoms, 480 k-points, spin-polarised): 2.0 min on 16 vCPUs (AMD EPYC).", "Together these used 2.2 vCPU-hours."]}}